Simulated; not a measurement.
{"formula": "MnHC2O3", "space_group": "P2_1/c", "property": "magnetic ground state among collinear orders", "method": {"name": "r²SCAN", "program": "dft", "known_error": "On insulators without a U in our tests, it told rightly whether a magnet has a net moment or is an antiferromagnet in 124 of 135, missed measured ordered moments by 0.4 μB on average, and gave an order to 9 of 22 that really have none. Its competing phases and elements may have used one too. Put on one zero, their energies agreed within 0.13 meV per atom in nine of ten, but about one magnetic run in fifty ended in another state."}, "notes": ["The moments are spins alone, and a site's is that within a sphere whose radius is about 0.4 of its atom's shortest bond."], "caution": "Some of these results are doubtful; see the notes after them.", "structure": {"cell": {"a": 3.365, "b": 10.214, "c": 8.686, "beta": 102.14}, "sites": [["Mn", "4e", 0.2025, 0.1159, 0.4202], ["H", "4e", 0.1407, 0.6422, 0.8314], ["C", "4e", 0.3517, 0.082, 0.9451], ["C", "4e", 0.4439, 0.5491, 0.3935], ["O", "4e", 0.1691, 0.1794, 0.8774], ["O", "4e", 0.2198, 0.5971, 0.9316], ["O", "4e", 0.3791, 0.6092, 0.2641]], "relaxed_in": "r²SCAN", "starting_structure": "a measured one from the Crystallography Open Database"}, "values": {"magnetic_order": "antiferromagnetic", "kind_of_order_is_decided_in_this_method": true, "net_moment_μB_per_formula_unit": 0.0, "site_moments_μB": {"Mn": [4.15, -4.15]}, "list_of_orders": [{"order": "the ground state's order (spins opposed in half of the Mn–Mn pairs at 3.22 Å, half at 5.13 Å and half at 5.91 Å)", "energy_meV_per_magnetic_atom": -12.7}, {"order": "spins opposed in half of the Mn–Mn pairs at 3.22 Å, none at 5.13 Å and none at 5.91 Å", "energy_meV_per_magnetic_atom": -12.5}, {"order": "spins opposed in half of the Mn–Mn pairs at 3.22 Å, all at 5.13 Å and all at 5.91 Å", "energy_meV_per_magnetic_atom": -12.3}, {"order": "spins opposed in half of the Mn–Mn pairs at 3.22 Å, none at 5.13 Å and all at 5.91 Å", "energy_meV_per_magnetic_atom": -12.1}, {"order": "spins opposed in all of the Mn–Mn pairs at 3.22 Å, all at 5.13 Å and none at 5.91 Å", "energy_meV_per_magnetic_atom": -7.5}, {"order": "parallel spins", "energy_meV_per_magnetic_atom": 0}]}, "ground_state": {"method": "r²SCAN", "program": "dft", "energy_above_hull_meV_per_atom": 245}, "notes_on_the_results": {"notes": ["By their coarse meshes of k-points, the list's energies can be several meV off.", "Spins are opposed in all of the Mn–Mn pairs at 3.19 Å and in none at 3.22 Å.", "This is the lowest state found from 13 collinear starts. The list's distances and energies, per Mn, are from rougher runs with fewer k-points, on the structure relaxed from parallel spins. With the two compared states relaxed and with the full k-points, this state lies 13.9 meV per Mn below parallel spins. The list leaves out further states, from −11.7 up.", "Without a U, the gap in r²SCAN of a compound with moments on an open d shell can be several times too narrow."]}}